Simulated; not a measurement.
{"formula": "FeGeAsO", "space_group": "Pmc2_1", "property": "plasma frequency and Fermi velocity", "method": {"name": "r²SCAN", "program": "The DFT code and BoltzTraP2 26.3.1", "known_error": "In our tests on 28 metals, its plasma frequencies missed the measured ones by 13% in the median and were mostly too high, most of all in the magnets Fe and FeSn, at 1.7 and 2.6 times the measured."}, "notes": ["BoltzTraP2 interpolated the bands from 888 irreducible k-points. The sums over the Fermi surface are at 300 K, without spin–orbit coupling. The plasma frequency is Drude's, unscreened. All electrons are taken to have one mean free path λ, which isn't calculated. Correlations that make electrons heavier are left out.", "These are the figures of the magnetic order that is given, and can change much with that order.", "The remaining notes are on the crystal's structure and ground state.", "r²SCAN can give a metal moments that are too large, or that the real one lacks, and can choose the wrong order."], "caution": "The crystal's structure or ground state is in some doubt; see the notes after the results.", "values": {"plasma_frequency_eV": 1.76, "rms_fermi_velocity_1e5_m_per_s": 2.54, "resistivity_times_mean_free_path_1e-16_ohm_m2": 49.5, "lowest_plasma_frequency_eV": 1.35, "highest_plasma_frequency_eV": 2.18, "resistivity_times_mean_free_path_along_best_axis_1e-16_ohm_m2": 32.9, "resistivity_times_mean_free_path_along_worst_axis_1e-16_ohm_m2": 77.8}, "structure": {"cell": {"a": 3.892, "b": 5.976, "c": 5.807}, "sites": [["Fe", "2a", 0, 0.1368, 0], ["Ge", "2b", 0.5, 0.2805, 0.3945], ["As", "2b", 0.5, 0.3018, 0.8279], ["O", "2a", 0, 0.169, 0.344]], "relaxed_in": "r²SCAN", "starting_structure": "a calculated one from the Open Quantum Materials Database"}, "ground_state": {"method": "r²SCAN", "program": "dft", "energy_above_hull_meV_per_atom": 398, "magnetic_order": "antiferromagnetic"}, "notes_on_the_results": {"notes": ["The plasma frequency is 2.18 eV along a, 1.63 along b and 1.35 along c, with a root mean square of 1.76. On their own k-mesh, these sums have 0.31 states per eV and atom at the Fermi level.", "The resistivity times λ is 32.9 × 10⁻¹⁶ Ω m² along a, 57.5 along b and 77.8 along c, with a harmonic mean of 49.5.", "The remaining notes are on the crystal's structure and ground state.", "Started from a learned potential's guess instead, DFT relaxes the crystal into another form, with space group Pmc2_1 and 16.50 Å³ per atom, which is 16 meV per atom lower, and which the energy above the hull doesn't count."]}, "run_times": {"this_property": ["r²SCAN single point with band energies, 8 runs (16 atoms, 360 k-points, spin-polarised): from 31 s (bands at 60 k-points) to 1.9 min (bands at 320 k-points) on 16 vCPUs (AMD EPYC), summing to 9.8 min.", "BoltzTraP2, band interpolation and Boltzmann transport, 4 runs (16 atoms): from 4 s (10 bands, 60 irreducible k-points) to 10 s (14 bands, 888 irreducible k-points) on 4 vCPUs (AMD EPYC), summing to 25 s.", "Together these used 2.6 vCPU-hours."]}}